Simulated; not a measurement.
{"formula": "HfB2O5", "space_group": "P2_1/c", "property": "phonon spectrum", "method": {"name": "harmonic phonons by finite displacements in r²SCAN", "program": "The DFT code for the forces and phonopy 4.13 for the interpolation, with our own scripts for the force constants and sums", "known_error": "In our tests of r²SCAN on insulators without moments, the highest optical frequency at Γ, without any longitudinal shift, was typically 1.3% from the measured one (91 crystals) and the entropy at 298 K 1.2% (62), with nine in ten within about 6 and 4%, but one soft polar mode was 30% too low."}, "notes": ["The force constants are from frozen waves at 12 distinct wavevectors, on a superlattice that is at least 13 Å across.", "The LO–TO splitting is from Born charges and ε∞ found by perturbation theory with r²SCAN.", "The optical frequencies at Γ are without the shift of the longitudinal modes.", "The sums over the modes are given whether or not the crystal survives to each temperature, and leave out anharmonicity and thermal expansion.", "An instability between the calculated wavevectors could be missed, as could a weak one to a uniform strain.", "The Debye temperature is that of a Debye spectrum with the same mean frequency, and can lie far from the usual one, which rests on the sound waves.", "The dispersion's lines are in the reciprocal axes of the conventional cell, and run from Γ up to the wave that doubles the primitive cell. A point with * is interpolated, which is least sure for the lowest branches, and can make a real mode imaginary. At ζ = 0 the longitudinal modes have their shift for that direction. Only the lowest and the highest modes are listed, and … stands for the rest.", "Wavevectors q are in the reciprocal axes of the conventional cell.", "The values leave out spin–orbit coupling.", "The remaining notes are on the crystal's structure and ground state.", "The gap in r²SCAN is typically 20 to 30% too narrow, by our tests."], "structure": {"cell": {"a": 4.384, "b": 6.906, "c": 8.97, "beta": 90.72}, "sites": [["Hf", "4e", 0.0012, 0.1123, 0.1707], ["B", "4e", 0.4643, 0.0869, 0.6664], ["B", "4e", 0.4727, 0.7293, 0.5764], ["O", "4e", 0.2132, 0.5903, 0.8206], ["O", "4e", 0.2315, 0.5971, 0.532], ["O", "4e", 0.3051, 0.1551, 0.8082], ["O", "4e", 0.3294, 0.6047, 0.1503], ["O", "4e", 0.3471, 0.2217, 0.5547]], "relaxed_in": "r²SCAN", "starting_structure": "a calculated one from the Materials Project"}, "values": {"has_imaginary_modes": false, "highest_frequency_cm-1": 1317, "optical_frequencies_at_gamma_cm-1": [114, 118, 121, 124, 149, 160, 174, 179, 191, 228, 233, 238, 241, 260, 275, 287, 293, 303, 304, 306, 310, 326, 330, 344, 351, 371, 391, 396, 404, 426, 426, 430, 449, 461, 463, 465, 480, 485, 499, 518, 529, 535, 546, 558, 580, 580, 592, 613, 626, 646, 654, 661, 662, 673, 680, 701, 705, 711, 728, 742, 754, 776, 800, 802, 806, 827, 827, 829, 842, 877, 881, 920, 922, 937, 944, 957, 961, 961, 993, 1002, 1033, 1038, 1040, 1049, 1060, 1084, 1098, 1099, 1116, 1121, 1121, 1130, 1153], "highest_longitudinal_frequency_at_gamma_cm-1": 1314, "frequencies_at_zone_boundary_cm-1": {"q = (0, 0, 1/2)": [76, 76, 83, 83, 118, 118, 132, 132, 167, 167, 190, 190, 219, 219, 255, 255, 264, 264, 284, 284, 302, 302, 325, 325, 333, 333, 364, 364, 383, 383, 397, 397, 423, 423, 438, 438, 450, 450, 469, 469, 490, 490, 520, 520, 557, 557, 569, 569, 602, 602, 615, 615, 634, 634, 666, 666, 679, 679, 696, 696, 740, 740, 748, 748, 788, 788, 809, 809, 832, 832, 868, 868, 880, 880, 931, 931, 940, 940, 962, 962, 971, 971, 1016, 1016, 1060, 1060, 1069, 1069, 1098, 1098, 1112, 1112, 1122, 1122, 1158, 1158], "q = (0, 1/2, 0)": [87, 87, 102, 102, 125, 125, 141, 141, 159, 159, 184, 184, 225, 225, 241, 241, 260, 260, 280, 280, 297, 297, 317, 317, 352, 352, 366, 366, 392, 392, 402, 402, 418, 418, 434, 434, 457, 457, 478, 478, 498, 498, 512, 512, 532, 532, 576, 576, 585, 585, 608, 608, 654, 654, 677, 677, 679, 679, 699, 699, 720, 720, 752, 752, 779, 779, 810, 810, 822, 822, 865, 865, 884, 884, 896, 896, 953, 953, 974, 974, 1008, 1008, 1021, 1021, 1039, 1039, 1051, 1051, 1089, 1089, 1111, 1111, 1134, 1134, 1171, 1171], "q = (0, 1/2, 1/2)": [92, 92, 111, 111, 117, 117, 140, 140, 167, 167, 180, 180, 214, 214, 244, 244, 264, 264, 283, 283, 309, 309, 318, 318, 346, 346, 367, 367, 389, 389, 400, 400, 418, 418, 419, 419, 469, 469, 480, 480, 498, 498, 516, 516, 532, 532, 561, 561, 591, 591, 611, 611, 649, 649, 669, 669, 677, 677, 693, 693, 736, 736, 755, 755, 801, 801, 808, 808, 830, 830, 843, 843, 877, 877, 907, 907, 954, 954, 962, 962, 1011, 1011, 1015, 1015, 1041, 1041, 1071, 1071, 1086, 1086, 1107, 1107, 1120, 1120, 1179, 1179], "q = (1/2, 0, 1/2)": [113, 113, 128, 128, 138, 138, 156, 156, 171, 171, 179, 179, 214, 214, 238, 238, 269, 269, 289, 289, 308, 308, 325, 325, 348, 348, 361, 361, 368, 368, 396, 396, 419, 419, 430, 430, 452, 452, 465, 465, 489, 489, 527, 527, 538, 538, 563, 563, 594, 594, 598, 598, 641, 641, 673, 673, 680, 680, 711, 711, 727, 727, 752, 752, 785, 785, 794, 794, 823, 823, 833, 833, 859, 859, 928, 928, 939, 939, 960, 960, 992, 992, 1005, 1005, 1039, 1039, 1067, 1067, 1080, 1080, 1114, 1114, 1132, 1132, 1255, 1255], "q = (1/2, 1/2, 0)": [115, 115, 139, 139, 144, 144, 145, 145, 157, 157, 171, 171, 212, 212, 244, 244, 263, 263, 288, 288, 325, 325, 329, 329, 336, 336, 367, 367, 382, 382, 398, 398, 401, 401, 411, 411, 458, 458, 484, 484, 497, 497, 509, 509, 546, 546, 559, 559, 580, 580, 613, 613, 642, 642, 682, 682, 688, 688, 700, 700, 734, 734, 747, 747, 780, 780, 791, 791, 802, 802, 830, 830, 882, 882, 899, 899, 953, 953, 972, 972, 993, 993, 1018, 1018, 1034, 1034, 1062, 1062, 1094, 1094, 1105, 1105, 1151, 1151, 1230, 1230], "q = (1/2, 0, 0)": [115, 115, 124, 136, 138, 139, 143, 155, 160, 172, 176, 194, 203, 204, 205, 256, 262, 281, 288, 290, 300, 309, 320, 338, 343, 355, 361, 366, 369, 382, 383, 393, 413, 413, 427, 441, 452, 466, 473, 476, 479, 518, 519, 520, 521, 541, 548, 565, 575, 578, 614, 633, 645, 663, 671, 672, 683, 697, 700, 717, 718, 724, 738, 748, 778, 781, 788, 797, 805, 820, 823, 829, 876, 880, 888, 931, 941, 953, 954, 979, 994, 1004, 1012, 1016, 1026, 1034, 1058, 1062, 1074, 1095, 1115, 1116, 1130, 1143, 1179, 1317], "q = (1/2, 1/2, 1/2)": [117, 117, 136, 136, 142, 142, 152, 152, 155, 155, 175, 175, 216, 216, 224, 224, 281, 281, 300, 300, 322, 322, 323, 323, 352, 352, 352, 352, 378, 378, 390, 390, 399, 399, 427, 427, 452, 452, 482, 482, 500, 500, 518, 518, 528, 528, 551, 551, 603, 603, 614, 614, 635, 635, 657, 657, 685, 685, 698, 698, 754, 754, 755, 755, 779, 779, 788, 788, 818, 818, 827, 827, 867, 867, 921, 921, 947, 947, 958, 958, 980, 980, 1020, 1020, 1049, 1049, 1062, 1062, 1082, 1082, 1104, 1104, 1194, 1194, 1195, 1195]}, "dispersion_cm-1": {"(ζ, 0, 0)": {"ζ = 0": [0, 0, 0, 114, 118, 121, 124, 149, 162, 174, 179, 191, 228, 233, 241, 250, 275, "…", 1116, 1121, 1126, 1153, 1314], "ζ = 1/4": [79, 80, 119, 121, 128, 136, 137, 151, 157, 164, 177, 184, 218, 226, 227, "…", 1118, 1121, 1123, 1171, 1315], "ζ = 1/2": [115, 115, 124, 136, 138, 139, 143, 155, 160, 172, 176, 194, 203, 204, 205, "…", 1116, 1130, 1143, 1179, 1317]}, "(0, ζ, 0)": {"ζ = 0": [0, 0, 0, 114, 120, 121, 124, 151, 160, 174, 179, 191, 228, 233, 238, 260, 275, "…", 1121, 1121, 1130, 1152, 1187], "ζ = 1/4*": [51, 57, 94, 105, 120, 125, 130, 141, 150, 178, 180, 190, 219, 233, 235, "…", 1120, 1122, 1146, 1150, 1183], "ζ = 1/2": [87, 87, 102, 102, 125, 125, 141, 141, 159, 159, 185, 185, 225, 225, 241, 241, 260, 260, 280, 280, 297, 297, 317, 317, 352, 352, 366, 366, 392, 392, "…", 1051, 1051, 1089, 1089, 1111, 1111, 1134, 1134, 1171, 1171]}, "(0, 0, ζ)": {"ζ = 0": [0, 0, 0, 114, 118, 121, 124, 149, 164, 174, 179, 191, 228, 233, 238, 241, 275, "…", 1116, 1121, 1127, 1153, 1161], "ζ = 1/4*": [41, 43, 71, 108, 108, 123, 124, 145, 162, 176, 182, 190, 221, 226, 244, "…", 1114, 1123, 1125, 1154, 1161], "ζ = 1/2": [76, 76, 83, 83, 118, 118, 132, 132, 167, 167, 190, 190, 219, 219, 255, 255, 264, 264, 284, 284, 302, 302, 325, 325, 333, 333, 364, 364, 383, 383, "…", 1069, 1069, 1098, 1098, 1112, 1112, 1122, 1122, 1158, 1158]}}, "density_of_states": {"bin_width_cm-1": 100, "percent_of_modes": [1, 11, 8, 12, 10, 9, 10, 8, 8, 8, 9, 5, 1, 0]}, "mean_frequency_cm-1": 601, "mean_frequency_by_element_cm-1": {"Hf": 163, "B": 860, "O": 585}, "debye_temperature_of_the_mean_frequency_K": 1153, "widest_gap_cm-1": 6, "branch_groups": [{"branches": 64, "range_cm-1": [0, 769], "kinetic_energy_percent": {"O": 71, "Hf": 19, "B": 10}}, {"branches": 32, "range_cm-1": [775, 1317], "kinetic_energy_percent": {"B": 54, "O": 46}}], "zero_point_energy_meV_per_atom": 111.7, "vibrational_free_energy_meV_per_atom": {"50 K": 112, "100 K": 111, "200 K": 107, "298 K": 98, "600 K": 44, "1000 K": -76}, "vibrational_entropy_J_per_K_mol_atoms": {"50 K": 0.4, "100 K": 2.0, "200 K": 6.3, "298 K": 10.8, "600 K": 22.9, "1000 K": 34.2}, "isochoric_heat_capacity_J_per_K_mol_atoms": {"50 K": 1.1, "100 K": 3.8, "200 K": 9.2, "298 K": 13.6, "600 K": 20.5, "1000 K": 23.1}, "isochoric_specific_heat_at_298_K_J_per_g_K": 0.389, "mean_on_site_force_constant_N_per_m": {"Hf": 370, "B": 516, "O": 384}, "rms_displacement_along_one_axis_at_298_K_Å": {"Hf": 0.049, "B": 0.056, "O": 0.061}, "rms_displacement_along_one_axis_at_0_K_Å": {"Hf": 0.026, "B": 0.047, "O": 0.048}, "rms_displacement_by_axis_at_298_K_Å": {"Hf": {"a": 0.051, "b": 0.048, "c": 0.048}, "B": {"a": 0.057, "b": 0.056, "c": 0.056}, "O": {"a": 0.059, "b": 0.062, "c": 0.061}}}, "ground_state": {"method": "r²SCAN", "program": "dft", "energy_above_hull_meV_per_atom": 0, "magnetic_order": "none"}, "notes_on_the_results": {"notes": ["The zone's boundary is listed only where a wave doubles the cell. The softest mode there has 78% of its kinetic energy on Hf and 18% on O. Hf moves furthest."]}, "run_times": {"this_property": ["r²SCAN single point, 49 runs (32 atoms, 32 k-points): 28 to 41 s each on 4 vCPUs (AMD EPYC), summing to 29 min.", "r²SCAN single point, 168 runs (64 atoms, 16 k-points): 18 to 43 s each on 16 vCPUs, summing to 68 min.", "r²SCAN single point, 83 runs (128 atoms): from 61 s to 8.5 min (both of those: 8 k-points) on 4 vCPUs, summing to 3.1 h.", "r²SCAN single point, 8 runs (128 atoms): from 23 s (2×2×2 k-mesh) to 64 s (8 k-points) on 16 vCPUs, summing to 4.8 min.", "r²SCAN single point, 5 runs (128 atoms, 8 k-points): 4 s each on one H100 GPU, summing to 19 s.", "r²SCAN DFPT permittivity and Born charges with their ground state (32 atoms, 36 k-points, further k-points of its own for the field's response): 22 s on 16 vCPUs (AMD EPYC).", "phonopy, phonon spectrum and thermal properties from given force constants (32 atoms): 13 s on 4 vCPUs (AMD EPYC).", "phonopy, phonon density of states from given force constants (32 atoms): 10 s on 4 vCPUs (Intel Xeon).", "phonopy, phonon dispersion from given force constants (32 atoms): 2 s on 4 vCPUs (AMD EPYC).", "Together these used 34 vCPU-hours and 19 s of an H100."]}}